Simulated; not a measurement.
{"series": "cyclo[C(CH3)(Si)CHCHCHCH]*, on the clean faces of conductors", "what_changes": "the face", "about": "These values are gathered from the members' own records, and the series may have further members that aren't given here. A pair of members is compared in the methods that have both. The methods disagree on it if two put it in opposite orders, each by more than any stated margin, and it's otherwise too close to tell if one is within that margin. Signs are counted likewise. A percentage is null where the mean size is within the margin. Agreement between methods doesn't show that they're right.", "quantities": [{"quantity": "the energy of 6 CH4(g) + SiH4(g) → cyclo[C(CH3)(Si)CHCHCHCH]* + 10.5 H2(g), in eV", "methods_and_checks": ["Plane-wave PAW DFT. rev-vdW-DF2 made the structures and vibrations, from starts that learned potentials proposed, and r²SCAN+rVV10, optB88-vdW and RPBE are single points on those structures. optB88-vdW is close kin to rev-vdW-DF2, so their agreement shows little, and RPBE has no dispersion, so it binds large fragments too weakly. A star marks what is adsorbed. Each fragment is alone in its cell on a clean face, where a film that grows is crowded and rough. Energies are electronic, with no zero-point energy unless they say so. Against 9 binding energies of H, O and small molecules on Ru, Rh and Ir, derived from measurements, the mean absolute error was 0.33 eV (29% of the mean size) in rev-vdW-DF2, 0.49 (43%) in r²SCAN+rVV10, 0.33 (29%) in optB88-vdW and 0.29 (25%) in RPBE. In rev-vdW-DF2, all of them were too strong. RPBE's error is mostly that of NH₃ and two alkanes, which it binds too weakly or not at all. In rev-vdW-DF2, 7 differences between them of over 0.2 eV (0.61 on average) were 25% off, and 100% had the right sign. So rev-vdW-DF2 missed our pass mark (0.2 eV and 25%, with differences under 50% off and 85% right in sign). Trends between faces are barely tested. No measured case had a halogen, a precursor or a large ligand, or was on Mo or a compound."], "members": [{"member": "HfSi(210)", "note": "In DFT 1 of its 5 starts didn't stay whole, and the lowest of those became (MeCp)* + Si*, so this minimum may be a high and short-lived one, whose energy is no guide to how strongly the face binds it.", "rev-vdW-DF2": 5.7, "r²SCAN+rVV10": 6.64, "optB88-vdW": 5.79, "RPBE": 7.67}, {"member": "PtSi(011)", "rev-vdW-DF2": 5.05, "r²SCAN+rVV10": 5.75, "optB88-vdW": 5.18, "RPBE": 7.03}, {"member": "ScSi(010)", "note": "In DFT 1 of its 5 starts didn't stay whole, and the lowest of those became (MeCp)* + Si*, so this minimum may be a high and short-lived one, whose energy is no guide to how strongly the face binds it.", "rev-vdW-DF2": 5.29, "r²SCAN+rVV10": 6.16, "optB88-vdW": 5.25, "RPBE": 7.19}, {"member": "ZrSi₂(021)", "rev-vdW-DF2": 5.25, "r²SCAN+rVV10": 6.08, "optB88-vdW": 5.34, "RPBE": 6.98}], "agreement": {"margin": 0.05, "all methods but RPBE": {"on_each_member's_sign": {"agree": 4, "disagree": 0}, "on_each_pair's_order": {"agree": 5, "disagree": 1}}, "all methods": {"on_each_member's_sign": {"agree": 4, "disagree": 0}, "on_each_pair's_order": {"agree": 4, "disagree": 1, "too_close_to_tell": 1}}, "r²SCAN+rVV10 against rev-vdW-DF2": {"on_each_member's_sign": {"agree": 4, "disagree": 0}, "on_each_pair's_order": {"agree": 5, "disagree": 0, "too_close_to_tell": 1}, "mean_difference": 0.835, "mean_absolute_difference_as_percent_of_the_mean_size": 15.7, "mean_absolute_difference_in_changes_between_members_as_percent_of_their_mean_size": 38.2}, "optB88-vdW against rev-vdW-DF2": {"on_each_member's_sign": {"agree": 4, "disagree": 0}, "on_each_pair's_order": {"agree": 5, "disagree": 0, "too_close_to_tell": 1}, "mean_difference": 0.0675, "mean_absolute_difference_as_percent_of_the_mean_size": 1.6, "mean_absolute_difference_in_changes_between_members_as_percent_of_their_mean_size": 25.6}, "RPBE against rev-vdW-DF2": {"on_each_member's_sign": {"agree": 4, "disagree": 0}, "on_each_pair's_order": {"agree": 4, "disagree": 0, "too_close_to_tell": 2}, "mean_difference": 1.9, "mean_absolute_difference_as_percent_of_the_mean_size": 35.6, "mean_absolute_difference_in_changes_between_members_as_percent_of_their_mean_size": 41.2}}}]}